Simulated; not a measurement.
{"subject": "A step of wet etching: the Si–O bond of Si(CH₃)₃–OSi(OH)₃, attacked in water by H₂SO₄, with 3 further water molecules", "context": "The cluster is a free molecule that stands for one site of a silylated oxide or low-k film, with no lattice to hold it. The etchant is met in hot sulfuric acid. Clusters and etchants are crossed systematically, so this needn't be a workable etch, and one step's rate isn't a film's etch rate.", "cluster_smiles": "C[Si:1](C)(C)[O:2][Si](O)(O)O", "etchant_smiles": "[OH:3]S(O)(=O)=O", "numbered_atoms": "1 is the centre, 2 leaves it, and 3 or an atom like it attacks. Protons on N, O, S and halogens are free to move, so the names are of the starting forms.", "total_charge": 0, "method": {"search": "A learned potential (OrbMol-v2), with a correction for the solvent that we fitted to DFT, searched at random for the complexes, intermediates and saddles, with protons passing directly or by way of the other molecules. It kept only paths on which the named etchant breaks the named bond, though a water may bind the centre too, and which leave the cluster's other bonds whole. So an attack by another of the molecules, on another bond or on a capping group may be faster. Most of that search ran on a quicker network that we taught to copy the potential, which then refined the lowest. All structures are closed shells, so no path by way of radicals, or of the solid's own electrons and holes, was searched.", "structures_and_vibrations": "B3LYP-D4 in PySCF, in a C-PCM continuum of water with SMD's radii (but at least 2 Å for metals), then converged the lowest candidates, followed each saddle downhill to both its ends by relaxations in short steps, and gave the vibrations, by differences of its forces. Its basis is def2-SVP on H to F, and def2-TZVP on heavier atoms without the main groups' f functions, with diffuse functions on N, chalcogens and halogens. Every structure, vibration and energy here is from DFT or beyond. ", "energies": "Final energies are single points by PySCF, in the def2-TZVPD basis with density fitting, in SMD's continuum of water at 25 °C, with SMD18's radii for Br and I and at least 2 Å for each metal. Elements past Kr have def2's scalar-relativistic core potentials, and there is no other relativity, no spin–orbit coupling and no counterpoise correction. The second continuum is C-PCM, with 1.2 times the van der Waals radii (1.32 Å for H, and at least 2.4 Å for metals) and no surface tensions. The values in a vacuum are on the same structures. There most ions with two or more negative charges don't bind their last electrons, which only the basis holds in. CCSD(T) is a composite estimate of its basis limit in a vacuum, with ωB97M-V's solvation energy added: Hartree–Fock in quadruple zeta, MP2's correlation extrapolated from triple and quadruple zeta (both by PySCF), and Psi4's DLPNO-CCSD(T) less its local MP2 in triple zeta, with its normal cut-offs, but for a tight one on pairs and looser ones on triples. The bases are jun-cc-pV(n+d)Z for H, B to F and Al to Cl, cc-pwCVnZ for the d block, and aug-cc-pwCVnZ less its highest diffuse shell for the heavier p block, with core potentials from Cu on. The d block's outer cores and the heavier p block's d shells are correlated, and other cores are frozen. On 14 small reactions of ours, the local approximation was 0.014 eV (0.6% of their mean size) from canonical CCSD(T) on average, and at most 0.04 eV (3%), and bound every complex a little too weakly.", "charges_and_bond_orders": "Charges, Wiberg's bond orders (both in intrinsic atomic orbitals) and frontier levels are ωB97M-V's in SMD. Atoms are numbered by their lines in that point's own structure, and angles are in degrees.", "free_energies": "A free energy adds to each method's energy the zero-point and thermal terms of a rigid rotor and harmonic oscillator, with Grimme's free-rotor entropy for soft modes, at 1 mol/L. Each state is the lowest arrangement that was found for it, with no symmetry number or entropy of conformers, so values are for one bond. Changes of conformer and of hydrogen bonds, the moves of protons away from an intermediate's centre or within the reactants' and products' complexes, and a metal's uptake of water are all taken to be fast.", "barriers_and_rates": "The barrier is the largest rise in free energy along the path, from the separate reactants, their complex, or any intermediate that is reached before that rise's top. B3LYP-D4, with estimated thermal terms, judges which minima off the path are so reached. But where such a minimum seemed deep enough to raise the barrier, and its way in lay within about 30 kJ/mol of that top, ωB97M-V at 25 °C settles it for all methods. Every method's barrier is along the path that is lowest by ωB97M-V, which needn't be its own lowest. Rates are Eyring's, with no tunnelling or recrossing. The continuum is that of pure water at 25 °C at every temperature, which is a rough stand-in for a hot or concentrated bath, and its own entropy is counted in the energy. Bringing molecules together costs a gas's entropy here, so a barrier from the separate reactants probably grows too fast with temperature, by roughly 15 kJ/mol in 100 K, and these rates give no reliable activation energy."}, "known_errors": "These calculations missed their check against measurements, in every method. On 31 measured rates of molecules in water, ωB97M-V's barriers are 13 kJ/mol (17%) off on average, which is over a hundredfold in rate. It orders 49 of 53 clearly different pairs of molecules' rates rightly, but its differences are about as far off as the measured ones are large. Against 19 etch rates of Si, Ge and their compounds, each taken as one site's barrier, it's 27 kJ/mol (30%) off, and orders only 16 of 21 clear pairs rightly, so it doesn't predict selectivities. Its 22 activation energies are 30 kJ/mol (51%) too low on average. No molecule tested an oxidation, fluoride's attack on Si, or any bond of Si or Ge but Si–O, and nothing tested HfO₂, ZrO₂, a low-k film or any III–V compound but AlN. For Si–O bonds, ωB97M-V's barriers are 13 kJ/mol (19%) too high on average for four methylsiloxanes with H₃O⁺ and OH⁻, but 30 (30%) too low against six etch rates of silica. In our own tests, three new searches in place of the one, with an earlier and less thorough way of following them up, moved 102 barriers by 4 kJ/mol (6%) on average, 13 of them by over 10, and by at most 26. Converging and vibrating the structures again in a triple-zeta basis on every atom moved 21 smaller cases' barriers by 1.2 kJ/mol (1.4%) on average, and by at most 4. The forces leave out the grid's response. Adding it, on a finer grid, moved 34 structures' free energies by 0.3 kJ/mol on average (0.4% of a typical barrier), and by at most 3.", "separate_reactants": {"about": "The zero of every level is the cluster alone at 1 mol/L, and the etchant together with its waters at 1 mol/L, each in the continuum. That leaves out the coming together of HSO₄⁻ and H₃O⁺ from a dilute bath, whose free energy is +21 kJ/mol by ωB97M-V at 1 mol/L, from three waters round each.", "cluster": {"centre": "Si2", "centre's_charge": 1.6, "centre's_neighbours": [{"atoms": "Si2–O5", "group": "O(Si), which leaves", "length_ang": 1.676, "bond_order": 0.69, "charge": -1.01, "hydrogen_bonds_accepted": 0}, {"atoms": "Si2–C1", "group": "CH₃", "length_ang": 1.861, "bond_order": 0.84, "charge": -0.91, "angle_from_the_leaving_atom": 106}, {"atoms": "Si2–C3", "group": "CH₃", "length_ang": 1.864, "bond_order": 0.83, "charge": -0.92, "angle_from_the_leaving_atom": 108}, {"atoms": "Si2–C4", "group": "CH₃", "length_ang": 1.864, "bond_order": 0.83, "charge": -0.92, "angle_from_the_leaving_atom": 108}], "highest_filled_eV": -10.325, "lowest_empty_eV": 0.655, "imaginary_modes_counted_as_real_per_cm": ["32i"]}, "etchant_with_its_waters": {"molecules": "HSO₄⁻ + H₃O⁺ + 2 H₂O", "highest_filled_eV": -10.471, "imaginary_modes_counted_as_real_per_cm": ["7i"]}}, "mechanism": "direct: no adduct of the new group was found to lie on the path", "lowest_path_found": [{"point": "the reactants' complex", "molecules": "Si₂C₃H₁₂O₄ + HSO₄⁻ + H₃O⁺ + 2 H₂O", "free_energy_at_25_C_kJ_per_mol": {"ωB97M-V": 18.1, "PBE0-D3(BJ)": 12.1, "r²SCAN-D4": 13.8, "LC-ωPBE-D3(BJ)": 17.4, "ωB97M-V in C-PCM": 15.0}, "energy_without_thermal_terms_by_ωB97M-V_kJ_per_mol": -55.8, "centre": "Si2", "centre's_charge": 1.58, "centre's_neighbours": [{"atoms": "Si2–O5", "group": "O(Si), which leaves", "length_ang": 1.699, "bond_order": 0.66, "charge": -0.99, "hydrogen_bonds_accepted": 1}, {"atoms": "Si2–C1", "group": "CH₃", "length_ang": 1.86, "bond_order": 0.84, "charge": -0.91, "angle_from_the_leaving_atom": 106}, {"atoms": "Si2–C3", "group": "CH₃", "length_ang": 1.858, "bond_order": 0.85, "charge": -0.9, "angle_from_the_leaving_atom": 107}, {"atoms": "Si2–C4", "group": "CH₃", "length_ang": 1.862, "bond_order": 0.85, "charge": -0.91, "angle_from_the_leaving_atom": 108}]}, {"point": "saddle 1", "what": "Between the two ends of its descents, Si2–O13 forms, Si2–O5 breaks, H31 moves from O12 to O17 and H32 moves from O15 to O5.", "unstable_mode_per_cm": "115i", "that_mode_mostly_changes": ["Si2–O13", "Si2–O5"], "free_energy_at_25_C_kJ_per_mol": {"ωB97M-V": 95.0, "PBE0-D3(BJ)": 105.6, "r²SCAN-D4": 104.8, "LC-ωPBE-D3(BJ)": 101.6, "ωB97M-V in C-PCM": 93.3}, "energy_without_thermal_terms_by_ωB97M-V_kJ_per_mol": 27.2, "centre": "Si2", "centre's_charge": 1.49, "centre's_neighbours": [{"atoms": "Si2–O5", "group": "OH(Si), which leaves", "length_ang": 1.986, "bond_order": 0.35, "charge": -0.85, "hydrogen_bonds_accepted": 0}, {"atoms": "Si2–C1", "group": "CH₃", "length_ang": 1.86, "bond_order": 0.88, "charge": -0.89, "angle_from_the_leaving_atom": 95}, {"atoms": "Si2–C3", "group": "CH₃", "length_ang": 1.871, "bond_order": 0.87, "charge": -0.87, "angle_from_the_leaving_atom": 90}, {"atoms": "Si2–C4", "group": "CH₃", "length_ang": 1.868, "bond_order": 0.88, "charge": -0.87, "angle_from_the_leaving_atom": 91}, {"atoms": "Si2–O13", "group": "O(S)", "length_ang": 2.183, "bond_order": 0.27, "charge": -0.96, "hydrogen_bonds_accepted": 0, "angle_from_the_leaving_atom": 174}], "other_changing_bonds": [{"atoms": "O5–H32", "length_ang": 1.027, "bond_order": 0.64}, {"atoms": "O12–H31", "length_ang": 1.027, "bond_order": 0.66}, {"atoms": "O15–H32", "length_ang": 1.538, "bond_order": 0.18}, {"atoms": "O17–H31", "length_ang": 1.558, "bond_order": 0.18}], "other_imaginary_modes_counted_as_real_per_cm": ["18i"]}, {"point": "the products' complex", "molecules": "SiC₃H₉SO₄⁻ + SiH₄O₄ + H₃O⁺ + 2 H₂O", "free_energy_at_25_C_kJ_per_mol": {"ωB97M-V": 24.2, "PBE0-D3(BJ)": 20.1, "r²SCAN-D4": 21.1, "LC-ωPBE-D3(BJ)": 25.0, "ωB97M-V in C-PCM": 21.6}, "energy_without_thermal_terms_by_ωB97M-V_kJ_per_mol": -44.1, "centre": "Si2", "centre's_charge": 1.57, "centre's_neighbours": [{"atoms": "Si2–O5", "group": "OH(Si), which leaves", "length_ang": 3.968, "bond_order": 0, "charge": -0.93, "hydrogen_bonds_accepted": 0}, {"atoms": "Si2–C1", "group": "CH₃", "length_ang": 1.855, "bond_order": 0.86, "charge": -0.9}, {"atoms": "Si2–C3", "group": "CH₃", "length_ang": 1.857, "bond_order": 0.85, "charge": -0.91}, {"atoms": "Si2–C4", "group": "CH₃", "length_ang": 1.857, "bond_order": 0.85, "charge": -0.91}, {"atoms": "Si2–O12", "group": "O(S)", "length_ang": 1.724, "bond_order": 0.63, "charge": -0.93, "hydrogen_bonds_accepted": 0}]}], "barrier": {"at_25_C_kJ_per_mol": {"ωB97M-V": 95.0, "PBE0-D3(BJ)": 105.6, "r²SCAN-D4": 104.8, "LC-ωPBE-D3(BJ)": 101.6, "ωB97M-V in C-PCM": 93.3}, "range_over_the_methods_kJ_per_mol": 12.3, "that_range_as_percent_of_ωB97M-V's_barrier": 13, "by_ωB97M-V_it_runs": "from the separate reactants to saddle 1", "its_parts_by_ωB97M-V_kJ_per_mol": {"energy_in_a_vacuum": -41.2, "the_continuum": 68.4, "zero_point_energy": 10.5, "thermal_enthalpy": 0.7, "minus_T_times_entropy": 56.7}, "the_same_rise_by_the_structures'_B3LYP-D4_kJ_per_mol": 102.9}, "rates": [{"celsius": 25, "barrier_by_ωB97M-V_kJ_per_mol": 95.0, "log10_of_the_rate_per_second_with_1_mol_per_L_of_etchant_with_its_parts_together": {"ωB97M-V": -3.9, "PBE0-D3(BJ)": -5.7, "r²SCAN-D4": -5.6, "LC-ωPBE-D3(BJ)": -5.0, "ωB97M-V in C-PCM": -3.6}}, {"celsius": 80, "barrier_by_ωB97M-V_kJ_per_mol": 105.7, "log10_of_the_rate_per_second_with_1_mol_per_L_of_etchant_with_its_parts_together": {"ωB97M-V": -2.8, "PBE0-D3(BJ)": -4.3, "r²SCAN-D4": -4.2, "LC-ωPBE-D3(BJ)": -3.7, "ωB97M-V in C-PCM": -2.5}}, {"celsius": 160, "barrier_by_ωB97M-V_kJ_per_mol": 121.0, "log10_of_the_rate_per_second_with_1_mol_per_L_of_etchant_with_its_parts_together": {"ωB97M-V": -1.6, "PBE0-D3(BJ)": -2.9, "r²SCAN-D4": -2.8, "LC-ωPBE-D3(BJ)": -2.4, "ωB97M-V in C-PCM": -1.4}}], "net_reaction": {"about": "That bond's reaction with the neutral reagent, between separate molecules in the continuum with no explicit water, each at 1 mol/L but for water, which is pure. Against eight measured equilibria, ωB97M-V's net reactions are 28 kJ/mol (109%) too favourable for the four in which HF replaces a borate's OH, and 6 (47%) off on average for the rest.", "smiles": "C[Si](C)(C)O[Si](O)(O)O + O=S(=O)(O)O >> C[Si](C)(C)OS(=O)(=O)O + O[Si](O)(O)O", "free_energy_at_25_C_kJ_per_mol": {"ωB97M-V": -6.1, "PBE0-D3(BJ)": -5.6, "r²SCAN-D4": -3.8, "LC-ωPBE-D3(BJ)": -6.7, "CCSD(T)": -5.2, "ωB97M-V in C-PCM": -2.8}, "energy_without_thermal_terms_by_ωB97M-V_kJ_per_mol": -4.0}, "starts_in_the_search": 9486, "series": ["Si–OSi(OH)₃, with OH or CH₃ on the centre, in which what changes is the number of CH₃ groups on the centre", "Si(CH₃)₃–OSi(OH)₃ with each etchant"], "structures_ang": {"the separate cluster": ["C 0.528 1.488 2.069", "Si 0.647 0.422 0.548", "C 1.447 1.340 -0.864", "C 1.530 -1.180 0.903", "O -0.928 0.057 0.106", "Si -1.859 -0.747 -0.932", "O -2.754 -1.910 -0.203", "O -0.844 -1.360 -2.069", "O -3.027 0.198 -1.583", "H 0.018 0.955 2.888", "H -0.031 2.415 1.860", "H 1.535 1.771 2.421", "H 0.890 2.262 -1.099", "H 1.481 0.718 -1.773", "H 2.481 1.623 -0.605", "H 1.024 -1.739 1.708", "H 1.561 -1.822 0.007", "H 2.569 -0.990 1.221", "H -2.290 -2.606 0.285", "H -1.220 -1.874 -2.798", "H -2.757 0.979 -2.088"], "the reactants' complex": ["C 3.538 0.348 0.972", "Si 1.874 1.034 0.504", "C 1.792 1.494 -1.294", "C 1.373 2.449 1.607", "O 0.760 -0.227 0.740", "Si -0.440 -0.621 1.763", "O 0.049 -0.649 3.321", "O -1.007 -2.112 1.494", "O -1.592 0.538 1.502", "O -1.393 0.433 -2.446", "S -2.550 1.126 -1.854", "O -1.985 1.995 -0.649", "O -3.511 0.185 -1.275", "O -3.130 2.107 -2.747", "O 1.301 -2.247 -1.090", "O -0.924 -2.110 -2.290", "O -2.799 -2.354 -0.517", "H 3.795 -0.523 0.347", "H 3.549 0.030 2.027", "H 4.323 1.110 0.834", "H 0.805 1.906 -1.550", "H 1.980 0.619 -1.937", "H 2.555 2.256 -1.523", "H 2.090 3.280 1.497", "H 1.365 2.153 2.669", "H 0.372 2.826 1.344", "H 0.520 0.117 3.684", "H -1.684 -2.247 0.784", "H -2.402 0.531 2.036", "H 1.453 -3.096 -0.647", "H -1.803 1.428 0.161", "H 1.174 -1.590 -0.368", "H -0.006 -2.215 -1.812", "H -3.189 -1.470 -0.726", "H -1.086 -1.113 -2.399", "H -3.525 -2.997 -0.526", "H -1.643 -2.395 -1.635"], "saddle 1": ["C 2.294 -1.683 0.177", "Si 0.928 -0.470 -0.169", "C 0.138 0.283 1.351", "C 0.663 -0.084 -1.977", "O -0.505 -1.844 -0.218", "Si -2.164 -1.607 -0.283", "O -2.465 -0.213 -1.025", "O -2.849 -2.842 -1.089", "O -2.794 -1.759 1.213", "O 0.996 2.945 -1.154", "S 2.161 2.647 -0.325", "O 1.866 3.255 1.103", "O 2.349 1.188 -0.130", "O 3.395 3.270 -0.753", "O 0.198 -4.262 0.270", "O -1.695 2.350 -0.620", "O -0.635 3.623 1.643", "H 2.344 -2.441 -0.620", "H 2.119 -2.204 1.132", "H 3.268 -1.177 0.234", "H -0.759 0.873 1.122", "H 0.837 0.930 1.893", "H -0.155 -0.538 2.024", "H -0.123 0.662 -2.145", "H 1.594 0.292 -2.423", "H 0.372 -1.009 -2.497", "H -2.150 0.704 -0.809", "H -2.692 -2.932 -2.041", "H -2.454 -1.204 1.931", "H -2.270 2.917 -1.158", "H 0.863 3.358 1.304", "H -0.208 -2.803 -0.004", "H -0.532 -4.798 0.620", "H 0.888 -4.296 0.952", "H -0.784 2.514 -0.950", "H -1.175 3.178 0.950", "H -0.863 3.172 2.471"], "the products' complex": ["C 2.176 1.988 -1.775", "Si 2.421 0.968 -0.246", "C 3.709 1.662 0.899", "C 2.729 -0.822 -0.633", "O -0.847 -0.644 -1.818", "Si -2.199 0.248 -1.715", "O -3.408 -0.824 -1.335", "O -2.123 1.467 -0.641", "O -2.564 0.885 -3.171", "O 0.694 -0.738 2.116", "S 0.353 0.676 1.941", "O 0.889 1.109 0.532", "O -1.102 0.880 1.812", "O 0.960 1.539 2.935", "O -2.928 -0.969 2.671", "O -2.831 -2.486 0.658", "O -0.302 -2.401 0.223", "H 1.347 1.589 -2.381", "H 1.952 3.037 -1.523", "H 3.091 1.970 -2.391", "H 3.473 2.699 1.186", "H 4.688 1.660 0.392", "H 3.800 1.058 1.815", "H 2.792 -1.430 0.282", "H 3.688 -0.913 -1.171", "H 1.936 -1.233 -1.274", "H -4.313 -0.485 -1.248", "H -1.749 1.287 0.255", "H -2.157 1.724 -3.436", "H 0.127 -1.873 0.944", "H 0.258 -3.178 0.069", "H -2.287 -0.258 2.428", "H -3.782 -0.525 2.794", "H -1.822 -2.584 0.519", "H -2.932 -1.881 1.506", "H -0.596 -1.277 -1.103", "H -3.141 -1.925 -0.116"]}, "run_times": ["search by a learned potential (OrbMol-v2) plus a model of solvation (37 atoms): 835 s on 32 vCPUs (AMD EPYC).", "convergence of saddles, with the descents to their ends, by B3LYP-D4 in C-PCM water, in PySCF (37 atoms): 1,626 s on 16 vCPUs (Intel Xeon).", "relaxation of the lowest candidates by B3LYP-D4 in C-PCM water, in PySCF, 2 runs (37 atoms): 550 to 1,262 s each on 16 vCPUs (AMD EPYC).", "vibrations by B3LYP-D4 in C-PCM water, in PySCF, 6 runs (37 atoms): 647 to 955 s each on 32 vCPUs (AMD EPYC, Intel Xeon).", "search by a learned potential (OrbMol-v2) plus a model of solvation, 3 runs (16 to 21 atoms): 32 to 403 s each on 16 vCPUs (AMD EPYC, Intel Xeon).", "relaxation of the lowest candidates by B3LYP-D4 in C-PCM water, in PySCF, 2 runs (19 to 21 atoms): 222 to 327 s each on 8 vCPUs (AMD EPYC, Intel Xeon).", "vibrations by B3LYP-D4 in C-PCM water, in PySCF, 3 runs (16 to 21 atoms): 191 to 338 s each on 16 vCPUs (AMD EPYC, Intel Xeon).", "relaxation of the lowest candidates by B3LYP-D4 in C-PCM water, in PySCF, 3 runs (7 to 16 atoms): 51 to 214 s each on 4 vCPUs (AMD EPYC).", "search by a learned potential (OrbMol-v2) plus a model of solvation, 2 runs (7 to 9 atoms): 141 to 208 s each on 4 vCPUs (AMD EPYC).", "vibrations by B3LYP-D4 in C-PCM water, in PySCF, 2 runs (7 to 9 atoms): 62 to 86 s each on 4 vCPUs (AMD EPYC).", "def2-TZVPD single points in PySCF, in four functionals in SMD water, and in ωB97M-V also in C-PCM and a vacuum, 3 runs (37 atoms): 1,474 to 1,675 s each on 8 vCPUs (AMD EPYC, Intel Xeon).", "def2-TZVPD single points in PySCF, in four functionals in SMD water, and in ωB97M-V also in C-PCM and a vacuum, 5 runs (7 to 21 atoms): 83 to 492 s each on 4 vCPUs (AMD EPYC, Intel Xeon)."]}